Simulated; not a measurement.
{"formula": "YCu2Al2", "space_group": "I4/mmm", "property": "optical response and colour of a metal", "method": {"name": "r²SCAN", "program": "dft", "known_error": "In our tests on 21 metals, its reflectance near 633 nm missed the measured one by 4 percentage points in the median, but by 19 to 28 in copper, TiN and AuAl₂, and in an earlier test by 38 in VN."}, "notes": ["The spectrum is that of independent particles, without local fields or spin–orbit coupling. The free electrons' damping isn't calculated, but taken as 0.1 eV. The transitions between bands are smeared by 0.1 eV, and their lifetimes, which would smooth peaks and dips, are left out.", "A reflectance is a flat surface's at normal incidence, and the colour is that of its mirror reflection in daylight. They and ε are means over polarisations. The film is free-standing and has that mean ε, and the sunlight is AM1.5G. The sphere is far smaller than the wavelength, and a value for a range is a mean over photon energy. The dip is the lowest clear local minimum from 390 to 750 nm, and its place is only rough.", "r²SCAN puts the filled d bands of Cu too high, so any transitions from them begin too low, in a true metal by some tenths of an eV.", "The lowest plasmon is taken as the first energy at which ε₁ rises through zero with an ε₂ under 2, or under 5 if that zero is sharp. The strongest peak of energy loss can lie far higher. Over 8 eV ε₁ often grazes zero, so the plasmon can be many eV wide, and another zero could have counted. Its energy hasn't been tested against measurement."], "values": {"unscreened_plasma_energy_of_free_electrons_eV": 6.23, "least_unscreened_plasma_energy_over_polarisations_eV": 5.62, "polarisation_of_plasmon_and_onset": "across c", "lowest_plasmon_eV": 14.05, "interband_onset_eV": null, "reflectance_percent": {"450 nm": 50, "550 nm": 48, "633 nm": 54, "650 nm": 56}, "permittivity_at_633_nm": {"ε1": -4.3, "ε2": 11}, "dip_in_reflectance": {"wavelength_nm": 400, "reflectance_percent": 44}, "interband_ε2": {"0.5 eV": 34, "0.75 eV": 32, "1 eV": 30, "1.25 eV": 25, "1.5 eV": 14, "2 eV": 10, "3 eV": 10, "5 eV": 7.3}, "plasmonic_quality_−ε1/ε2_at_633_nm": 0.41, "colour_CIELAB": {"L*": 75, "a*": 2, "b*": -1, "C*": 2}, "sunlight_absorbed_by_an_opaque_piece_percent": 35, "daylight_through_a_10_nm_film_percent": 35, "width_of_hyperbolic_range_eV": 0.0, "absorption_of_a_small_sphere_in_water_um2_per_um3": {"400 to 700 nm": 22, "700 to 1350 nm": 4.9}, "mean_interband_ε2_from_800_to_2500_nm": 27}, "structure": {"cell": {"a": 4.032, "c": 10.496}, "sites": [["Y", "2a", 0, 0, 0], ["Cu", "4e", 0, 0, 0.386], ["Al", "4d", 0, 0.5, 0.25]], "relaxed_in": "r²SCAN", "starting_structure": "a calculated one from the Alexandria database"}, "ground_state": {"method": "r²SCAN", "program": "dft", "energy_above_hull_meV_per_atom": 24, "magnetic_order": "none"}, "notes_on_the_results": {"notes": ["The free electrons' plasma energy is 6.23 eV (6.5 across c and 5.6 along c). The plasmon is given for light polarised across c, where the crystal conducts best. With the transitions between bands, the lowest plasmon lies at 14.05 eV, where that polarisation's ε₁ rises through zero and ε₂, with the free electrons' part, is 0.49.", "Up to 8 eV, the mean ε₂ of the transitions between bands has a local peak of 13 at 2.5 eV. For light polarised across c, the ε₂ of the transitions between bands is already over 1 at 0.3 eV, the lowest energy that is looked at, so no onset is given. A clear window, in which it stays under 1 just above the plasmon, is looked for only where the plasmon lies under 5 eV.", "The absorption of a small sphere of it in water has no strong, clear peak between 0.5 and 5 eV, but rises to 73 μm² per μm³ by 5 eV. The sphere's plasmon needs ε₁ near −3.5 and a small ε₂.", "From 2.15 eV to 2.68 eV, ε₁ is negative for one polarisation and positive for another, and that is the widest of several such stretches. But to count as hyperbolic it has to be larger in size than ε₂ in both, and no such range is 0.05 eV wide. Within that stretch it comes nearest at 2.32 eV, where ε is −3.4 + 13i across c and 3.1 + 12i along c."]}, "run_times": {"this_property": ["r²SCAN single point with independent-particle optics (5 atoms, 864 k-points, 60 bands, k·p interpolation between the k-points): 28 s on 4 vCPUs (AMD EPYC)."]}}